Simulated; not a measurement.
{"formula": "MgCo5MnO12", "space_group": "P1", "property": "electric field gradients and quadrupole couplings", "method": {"name": "r²SCAN+U+rVV10 (U = 2.3 eV on Co and 1.7 eV on Mn)", "program": "dft", "known_error": "In our tests on 74 crystals, none a known magnet or with a U, 83 quadrupole couplings lay typically 10% from the measured ones, but small ones can be far off, and in four salts with nearly degenerate d orbitals Fe's Mössbauer splittings were mostly 1.6 to 3 times too large."}, "notes": ["The gradients are for atoms at rest. Vzz is the tensor's principal value of largest size. A coupling is the size of eQVzz/h, for the isotope's tabulated quadrupole moment Q (Stone, IAEA, INDC(NDS)-0833, 2021). A site's number counts its element's sites in the structure's order.", "The gradients are those of the magnetic state, whose order, uneven filling of the orbitals or slight distortion can give a site a gradient or an asymmetry that the structure's symmetry forbids. Where it makes a site's atoms differ, the largest is given. An NQR line leaves out the hyperfine field of that order, which would split it.", "The remaining notes are on the crystal's structure and ground state.", "In our tests on oxides, the gap in r²SCAN with a U missed measured ones by 0.5 eV on average, and was about as often too wide as too narrow.", "r²SCAN+U+rVV10 can choose the wrong magnetic order, or give one to a crystal that really has none."], "caution": "Some of these results are doubtful; see the notes after them.", "structure": {"cell": {"a": 4.849, "b": 4.844, "c": 9.372, "alpha": 84.97, "beta": 79.88, "gamma": 59.94}, "sites": [["Mg", "1a", -0.0035, -0.0007, 0.008], ["Co", "1a", 0.0934, 0.9984, 0.7277], ["Co", "1a", 0.4202, 0.332, 0.746], ["Co", "1a", 0.5801, 0.9959, 0.2693], ["Co", "1a", 0.7536, 0.6653, 0.7476], ["Co", "1a", 0.9135, 0.3313, 0.2721], ["Mn", "1a", 0.2481, 0.66, 0.2742], ["O", "1a", 0.0546, 0.3141, 0.8503], ["O", "1a", 0.1252, 0.6538, 0.6416], ["O", "1a", 0.2079, 0.3285, 0.3724], ["O", "1a", 0.2707, -0.001, 0.1594], ["O", "1a", 0.3667, 0.6806, 0.8509], ["O", "1a", 0.464, 1.0022, 0.6424], ["O", "1a", 0.5521, 0.6585, 0.3719], ["O", "1a", 0.6292, 0.3232, 0.1599], ["O", "1a", 0.7335, 1.0009, 0.8504], ["O", "1a", 0.7788, 0.3391, 0.6431], ["O", "1a", 0.8787, 0.0003, 0.3726], ["O", "1a", 0.9547, 0.6695, 0.1598]], "relaxed_in": "r²SCAN+U+rVV10 (U = 2.3 eV on Co and 1.7 eV on Mn)", "starting_structure": "a calculated one from the Materials Project"}, "values": {"sites": {"Mg": {"Vzz_1e21_V_per_m2": -0.83, "asymmetry": 0.15, "isotope": "25Mg", "quadrupole_coupling_size_MHz": 4.0, "highest_NQR_line_MHz": 1.19}, "Co1": {"Vzz_1e21_V_per_m2": 12.5, "asymmetry": 0.29, "Vzz_axis": "at 63° to its shortest bond (to O)", "isotope": "59Co", "quadrupole_coupling_size_MHz": 127, "highest_NQR_line_MHz": 27.1}, "Co2": {"Vzz_1e21_V_per_m2": 13.8, "asymmetry": 0.19, "Vzz_axis": "at 58° to its shortest bond (to O)", "isotope": "59Co", "quadrupole_coupling_size_MHz": 140, "highest_NQR_line_MHz": 29.9}, "Co3": {"Vzz_1e21_V_per_m2": 3.44, "asymmetry": 0.48, "Vzz_axis": "towards a neighbouring O", "isotope": "59Co", "quadrupole_coupling_size_MHz": 35.0, "highest_NQR_line_MHz": 7.31}, "Co4": {"Vzz_1e21_V_per_m2": -1.16, "asymmetry": 0.42, "Vzz_axis": "at 58° to its shortest bond (to O)", "isotope": "59Co", "quadrupole_coupling_size_MHz": 11.7, "highest_NQR_line_MHz": 2.47}, "Co5": {"Vzz_1e21_V_per_m2": 12.8, "asymmetry": 0.28, "Vzz_axis": "at 60° to its shortest bond (to O)", "isotope": "59Co", "quadrupole_coupling_size_MHz": 130, "highest_NQR_line_MHz": 27.7}, "Mn": {"Vzz_1e21_V_per_m2": 2.82, "asymmetry": 0.47, "isotope": "55Mn", "quadrupole_coupling_size_MHz": 22.5, "highest_NQR_line_MHz": 6.49}, "O1": {"Vzz_1e21_V_per_m2": -2.45, "asymmetry": 0.63, "isotope": "17O", "quadrupole_coupling_size_MHz": 1.52, "highest_NQR_line_MHz": 0.428}, "O2": {"Vzz_1e21_V_per_m2": -4.94, "asymmetry": 0.58, "isotope": "17O", "quadrupole_coupling_size_MHz": 3.06, "highest_NQR_line_MHz": 0.868}, "O3": {"Vzz_1e21_V_per_m2": 4.13, "asymmetry": 0.91, "isotope": "17O", "quadrupole_coupling_size_MHz": 2.56, "highest_NQR_line_MHz": 0.687}, "O4": {"Vzz_1e21_V_per_m2": 2.71, "asymmetry": 0.51, "isotope": "17O", "quadrupole_coupling_size_MHz": 1.68, "highest_NQR_line_MHz": 0.48}, "O5": {"Vzz_1e21_V_per_m2": -2.62, "asymmetry": 0.64, "isotope": "17O", "quadrupole_coupling_size_MHz": 1.62, "highest_NQR_line_MHz": 0.456}, "O6": {"Vzz_1e21_V_per_m2": -4.68, "asymmetry": 0.68, "isotope": "17O", "quadrupole_coupling_size_MHz": 2.9, "highest_NQR_line_MHz": 0.808}, "O7": {"Vzz_1e21_V_per_m2": 4.22, "asymmetry": 0.8, "isotope": "17O", "quadrupole_coupling_size_MHz": 2.61, "highest_NQR_line_MHz": 0.714}, "O8": {"Vzz_1e21_V_per_m2": 2.81, "asymmetry": 0.36, "isotope": "17O", "quadrupole_coupling_size_MHz": 1.74, "highest_NQR_line_MHz": 0.509}, "O9": {"Vzz_1e21_V_per_m2": -2.4, "asymmetry": 0.61, "isotope": "17O", "quadrupole_coupling_size_MHz": 1.49, "highest_NQR_line_MHz": 0.419}, "O10": {"Vzz_1e21_V_per_m2": -4.63, "asymmetry": 0.64, "isotope": "17O", "quadrupole_coupling_size_MHz": 2.87, "highest_NQR_line_MHz": 0.806}, "O11": {"Vzz_1e21_V_per_m2": -5.11, "asymmetry": 0.98, "isotope": "17O", "quadrupole_coupling_size_MHz": 3.17, "highest_NQR_line_MHz": 0.84}, "O12": {"Vzz_1e21_V_per_m2": -2.3, "asymmetry": 0.96, "isotope": "17O", "quadrupole_coupling_size_MHz": 1.42, "highest_NQR_line_MHz": 0.379}}}, "ground_state": {"method": "r²SCAN+U+rVV10", "program": "dft", "energy_above_hull_meV_per_atom": 133, "magnetic_order": "antiferromagnetic", "kind_of_order_is_decided_in_this_method": false}, "notes_on_the_results": {"notes": ["By Löwdin's projections, Co1's d orbitals hold 7.10 electrons, and dxy + dx²−y² − (dxz + dyz)/2 − dz² is +0.31, with z along the axis of Vzz; Co2's d orbitals hold 7.07 electrons, and dxy + dx²−y² − (dxz + dyz)/2 − dz² is +0.39, with z along the axis of Vzz; Co5's d orbitals hold 7.09 electrons, and dxy + dx²−y² − (dxz + dyz)/2 − dz² is +0.37, with z along the axis of Vzz. These counts move charge from anions to cations, so they compare only between sites with like neighbours, and to about 0.03 electron. A positive imbalance makes Vzz more positive, but uneven p orbitals, which aren't counted, often outweigh it.", "Where the asymmetry is near 1, Vzz's sign and axis say little.", "The remaining notes are on the crystal's structure and ground state.", "The magnetic order is undecided, since the lowest states are too close to rank with confidence.", "The gap depends on the order: in r²SCAN+U+rVV10 and on the same k-points, another state, with a net moment of 2.0 μB per formula unit, has a gap that is 0.10 eV narrower.", "The electrons with a U may settle in several states, and this is the lowest that a search found in this cell."]}, "run_times": {"this_property": ["r²SCAN+U+rVV10 single point with electric field gradients (38 atoms, 112 k-points, spin-polarised): 4.2 min on 16 vCPUs (AMD EPYC).", "r²SCAN+U+rVV10 single point (38 atoms, 112 k-points, spin-polarised): 4.5 min on 16 vCPUs (AMD EPYC).", "Together these used 2.3 vCPU-hours."]}}